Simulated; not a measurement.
{"formula": "TeO2", "space_group": "Pbca", "property": "spin–orbit splittings at the band edges", "method": {"name": "r²SCAN with spin–orbit coupling", "program": "dft", "known_error": "In our tests on 11 semiconductors with no atom heavier than tellurium, r²SCAN's split-off energies were typically 5% under the measured ones (in Carrier and Wei, arXiv:cond-mat/0403409), while its gaps are usually too narrow, and its spin splittings have had only one test against measurement (Sakano et al., arXiv:1205.3005)."}, "notes": ["The bands, and so the gap, were made self-consistent with spin–orbit coupling, with no atom moved.", "The crystal has an inversion, which with time reversal keeps every level twofold, so no band's spins are split.", "Coordinates of k are in the reciprocal axes of the conventional cell.", "The remaining notes are on the crystal's structure and ground state.", "A crystal with this formula and space group has been made, but this one began from another, predicted structure, and needn't have the same arrangement of atoms.", "The gap in r²SCAN+rVV10 is typically 20 to 30% too narrow, by our tests."], "values": {"r²SCAN_gap_without_the_coupling_eV": 3.06, "r²SCAN_gap_with_the_coupling_eV": 3.01, "valence_top_at": "Γ", "conduction_bottom_at": "near k = (0, 0.38, 0)", "valence_spin_splitting_meV": 0, "valence_spin_splitting_coefficient_α_eV_Å": 0, "conduction_spin_splitting_meV": 0, "conduction_spin_splitting_coefficient_α_eV_Å": 0}, "measured": ["Measured: optical gap 3.7 eV (optical absorption)."], "structure": {"cell": {"a": 5.21, "b": 13.784, "c": 5.105}, "sites": [["Te", "8c", 0.1869, 0.1276, 0.0755], ["O", "8c", 0.0171, 0.2076, 0.3325], ["O", "8c", 0.1375, 0.5476, 0.3272]], "relaxed_in": "r²SCAN+rVV10", "starting_structure": "a calculated one from the Alexandria database"}, "ground_state": {"method": "r²SCAN+rVV10", "program": "dft", "energy_above_hull_meV_per_atom": 9, "magnetic_order": "none"}, "notes_on_the_results": {"notes": ["Without the coupling, neither edge is a threefold level that lies clear of the other bands, so no split-off energy is given.", "The remaining notes are on the crystal's structure and ground state.", "The crystal lies 9 meV per atom above another structure of this formula, a measured one (COD 1530871) in space group P4_32_12, whose strongest bonds, judged by their lengths, form a three-dimensional network."]}, "run_times": {"this_property": ["r²SCAN single point, 2 runs (24 atoms): 13 s (32 k-points) and 22 s (100 k-points) on 4 vCPUs (AMD EPYC).", "r²SCAN single point with band energies (24 atoms, 32 k-points, bands at 38 k-points): 12 s on 16 vCPUs (AMD EPYC).", "r²SCAN single point with band energies, 4 runs (24 atoms, 32 k-points, bands at 8 k-points): 15 to 17 s each on 4 vCPUs (AMD EPYC), summing to 65 s.", "r²SCAN+SOC single point with band energies (24 atoms, 32 k-points, with a search for the band edges over many further k-points): 26 s on 16 vCPUs (AMD EPYC).", "Together these used 17 vCPU-minutes."]}}